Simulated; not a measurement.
{"formula": "Ba2CaTeO6", "space_group": "Fm-3m", "property": "point defect", "of": {"defect": "Te vacancy"}, "method": {"name": "r²SCAN supercell at one k-point, searched from several starting structures in PBEsol, corrected for its size, and set against HSE06's band edges", "program": "VASP 6.6.1, with our DFT code for the band edges and the permittivity, and pydefect 0.10.1 for the correction", "known_error": "This sort of defect wasn't checked systematically, but donors' levels deeper than 0.1 eV were 0.4 eV from measured ones on average, and anion vacancies' 0.6 eV, and localised holes were up to 0.8 eV too deep; formation energies were 0.5 eV off for Schottky and Frenkel pairs, nearly all in halides, and a like calculation of neutral oxygen vacancies was 0.8 eV off."}, "notes": ["The remaining notes are on the crystal's structure and ground state.", "The gap in r²SCAN is typically 20 to 30% too narrow, by our tests."], "caution": "Some of these results are doubtful; see the notes after them.", "values": {"host_band_gap_eV": 5.22, "stable_charges": [4, 3, 2, 0, -1, -2, -5, -6], "further_charges_may_be_stable": true, "transition_levels": [{"charges": "+4/+3", "above_valence_band_eV": 0.01, "below_conduction_band_eV": 5.21}, {"charges": "+3/+2", "above_valence_band_eV": 1.2, "below_conduction_band_eV": 4.03}, {"charges": "+2/0", "above_valence_band_eV": 2.0, "below_conduction_band_eV": 3.23}, {"charges": "0/-1", "above_valence_band_eV": 2.41, "below_conduction_band_eV": 2.81}, {"charges": "-1/-2", "above_valence_band_eV": 2.49, "below_conduction_band_eV": 2.74}, {"charges": "-2/-5", "above_valence_band_eV": null, "below_conduction_band_eV": null}, {"charges": "-5/-6", "above_valence_band_eV": 3.75, "below_conduction_band_eV": 1.47, "kind": "hole localised at the defect"}], "formation_energy_with_fermi_level_at_valence_band_top_eV": {"+4": 1.55, "+3": 1.57, "+2": 2.77, "+1": 4.79, "0": 6.76, "-1": 9.17, "-2": 11.66, "-3": 15.05, "-4": 18.09, "-5": 21.12, "-6": 24.88}, "formation_energy_with_fermi_level_in_mid_gap_eV": 6.43, "growth_for_these_energies": {"favours_the_defect": "most", "chemical_potentials_from_elements_at_0_K_eV": {"Te": -5.52}, "in_equilibrium_with": ["O₂ gas at 1000 K and 1 bar", "solid BaO from the Materials Project", "solid CaO from the Materials Project"]}, "opposite_growth": {"chemical_potentials_from_elements_at_0_K_eV": {"Te": 0.0}, "in_equilibrium_with": ["elemental Te"], "adds_to_formation_energy_eV": 5.52}, "unpaired_electrons": {"+4": 0, "+3": 1, "+2": 0, "0": 0, "-1": 1, "-2": 0, "-5": 1, "-6": 0}, "capture_of_a_carrier": {"charge_before": -1, "captures": "electron", "zero_phonon_line_eV": 2.74, "relaxation_energy_eV": 0.93, "mean_phonon_energy_meV": 42, "huang_rhys_factor": 22.4, "classical_barrier_to_nonradiative_capture_eV": 0.88, "emission_peak_if_radiative_eV": 1.81, "emission_width_at_300_K_eV": 0.57}}, "structure": {"cell": {"a": 8.409}, "sites": [["Ba", "8c", 0.25, 0.25, 0.25], ["Ca", "4a", 0, 0, 0], ["Te", "4b", 0.5, 0.5, 0.5], ["O", "24e", 0.2705, 0, 0]], "relaxed_in": "r²SCAN", "starting_structure": "a calculated one from the Materials Project"}, "ground_state": {"method": "r²SCAN", "program": "our DFT code", "energy_above_hull_meV_per_atom": 0, "magnetic_order": "none"}, "notes_on_the_results": {"notes": ["Charges from +4 to −6 were calculated, in a supercell of 60 atoms whose images lie 10.3 Å apart. There, at one mean-value k-point, away from Γ, VASP relaxed 83 defect structures with PBEsol, and then, with r²SCAN, the best at each charge that the defect held. A relaxation stops, often at its first step in the second functional, once it is predicted to gain under 4 meV more in the first or 8 meV in the second, and that gain is counted. One that runs out of steps may have up to 50 meV left. The size correction (after Kumagai and Oba) uses a static permittivity of 17.1.", "Aligned by the mean electrostatic potential, HSE06's valence-band top lies 0.81 eV below r²SCAN's, and its conduction-band bottom 0.29 eV above r²SCAN's, whose gap is 4.13 eV with the supercell's settings. These values leave out spin–orbit coupling, which hardly changes the ground state's gap. Unless it is said below, a deep level stays put while those edges move, so its depth changes by that edge's shift.", "The level (+2/0) takes more than one electron at once, but there the charge +1 lies 0.03 eV higher, so near that a negative U isn't shown. The level (−2/−5) isn't settled, since if the localised hole comes out too deep, it comes out too near the valence band. The crossing (−2/−6) doesn't depend on that, and lies 3.31 eV above the valence-band top. At the level (−5/−6) the hole is localised on a single O (one with 4 Ba and 1 Ca neighbours). Its energy is taken from the orbital that it empties, in the distorted cell with that orbital filled, since r²SCAN would spread it out, and moves with the valence-band top from r²SCAN to HSE06.", "At a charge of −6, its 6 nearest O (at first 1.93 Å away) move about 0.3 Å outwards. At a charge of −2, one O atom nearby moves 1.5 Å, and then has 2 O at 1.46 Å. At a charge of −1, with one unpaired electron and 58% of the atoms' spin on one O, one O atom nearby moves 1.5 Å, and then has 2 O at 1.46 Å. At a charge of 0, one O atom nearby moves 1.4 Å, and then has 2 O at 1.46 Å, while 2 other O atoms move 0.7 to 0.8 Å, and 5 atoms have between them formed 3 O–O bonds of 1.45 to 1.49 Å. At a charge of +2, one O atom nearby moves 1.4 Å, and then has 2 O at 1.45 Å, while one other O atom moves 1.4 Å, and 6 atoms have between them formed 4 O–O bonds of 1.45 Å. At a charge of −5 the defect has the localised hole. 72% of its orbital is on one O, with 8% on one Ca nearby. The O's bond to Ca, of 2.11 Å, lengthens by 0.06 Å, and its 4 bonds to Ba, of 2.61 to 2.65 Å, lengthen by 0.12 Å.", "At a charge of −1 the defect can capture an electron from the conduction-band bottom, which frees 2.74 eV. The atoms then move, by 3.9 amu^½ Å in mass-weighted distance, and give 0.93 eV to phonons, so the emission peaks at 1.81 eV. Of that relaxation, 0.37 eV is the correction for the cell's size, mostly for the ions' polarisation beyond it. The motion and its forces are only those within the cell. By the forces that set off that motion, the phonons' mean energy is 42 meV, and so the Huang–Rhys factor is 22. That makes the band 0.46 eV wide at half its height in the cold, and 0.57 eV at 300 K. The two states' parabolas cross 0.88 eV up, which is the classical barrier to capture without light. Any error in HSE06's gap passes into these energies. Stiff modes rule the phonons' mean energy, so the Huang–Rhys factor is a lower bound. The electron is taken from its band's edge, though by this method it first traps itself in this crystal, by 0.78 eV, which would lower the zero-phonon line by as much. In our tests in GaN, this method's emission peaks were 0.15 to 0.9 eV too low.", "At a charge of −4 or above, the vacancy's holes can bond the anions around it in many ways. So further starting structures brought those anions together, or moved one towards the empty site. The most promising new structures, if any, were also relaxed in r²SCAN, and count where it finds them clearly lower. A still lower one isn't ruled out. That near the valence-band top, and at so high a charge, (+4/+3) may not lie in the gap at all, given the error of the correction for the cell's size. At a charge of −6 the correction for the cell's size is 7.8 eV. It takes the charge as a point, and hasn't been tested here at so high a charge, so what rests on that state is less sure than usual.", "With the Fermi level at the conduction-band bottom, Ca on Te's site and a distant vacancy of Ca together cost 4.3 eV less, so there this vacancy may turn into such a pair. By this method a hole also traps itself in the perfect crystal, by 0.47 eV, so no more than the rest of its depth binds it to the defect.", "These numbers aren't settled, and are only for information. Counted from the valence-band top, the runs put the level (−2/−5) at 3.16 eV.", "O₂ is taken as no richer than at 1000 K and 1 bar, and all else is at 0 K. With the Fermi level less than 1.08 eV below the conduction-band bottom its energy is below zero, so it would form until it had pushed the Fermi level back.", "The size correction reaches 7.8 eV, so the energy at a charge of −3, −4 and −6 is less sure. The level (+4/+3) lies inside r²SCAN's own valence band, and would leave the gap if it moved with that edge to HSE06's. By this method, the last hole at a charge of +4 is bound hardly more deeply, if at all, than one that traps itself in the perfect crystal, which gains 0.47 eV with its self-interaction avoided. So it may belong or pass to the host, and that charge may not be stable. The charge −1 is stable by only 0.04 eV, which is within this method's error, so it may not be stable at all. Its structure at a charge of +4 and +3 isn't described here, and may differ by bonds that are broken or made. Only the nearest neighbours are listed, so longer bonds may be left out. HSE06 often makes so wide a gap too narrow, by a few tenths of an eV or, in the widest, by over 2 eV, so levels may lie further from one edge or both than is given, and one just inside the true gap may be missed. The edges' error also passes into the formation energies of charged states, and of those with a shallow or localised carrier."]}, "run_times": {"this_property": ["Our DFT code, HSE06 single point with band energies (10 atoms, 4×4×4 k-mesh, bands at 1 k-point): 30 s on 16 vCPUs (AMD EPYC).", "Our DFT code, r²SCAN single point with band energies (10 atoms, 5×5×5 k-mesh, bands at 4 k-points): 4 s on 4 vCPUs (AMD EPYC).", "Our DFT code, r²SCAN DFPT Γ-point phonons, permittivity and Born charges with their ground state (10 atoms, 4×4×4 k-mesh, further k-points of its own for the field's response): 63 s on 4 vCPUs (Intel Xeon Platinum 8488C).", "pydefect, finite-size charge corrections, 99 runs: 1 to 3 s each on 4 vCPUs, summing to 3.6 min.", "Its runs, timed or not, include those on the perfect crystal, and any on an element, but not those behind its hull of competing phases."]}}